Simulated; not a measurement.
{"formula": "Cs2TeBr6", "space_group": "Fm-3m", "property": "relaxed structure and ground state", "method": {"name": "r²SCAN+rVV10", "program": "dft", "spin_orbit_shift_from": {"band gap": "r²SCAN+rVV10+SOC", "formation energy": "r²SCAN+rVV10+SOC"}, "in_general": "The crystal is relaxed with density functional theory in a plane-wave PAW code, using r²SCAN+rVV10, with spin. That is r²SCAN, a meta-GGA functional, with the nonlocal rVV10 term for dispersion forces. DFT starts from a learned potential's guess (PET-MAD or PET-OMat) where that lies near the starting structure, and from the starting structure too where the guess goes far. A few collinear magnetic orders are tried wherever a moment survives, and the relaxation keeps the starting symmetry unless such an order lowers it. All this is at 0 K, for perfectly ordered crystals, without zero-point energy, spin–orbit coupling or a Hubbard U."}, "structure": {"cell": {"a": 10.866}, "sites": [["Cs", "8c", 0.25, 0.25, 0.25], ["Te", "4a", 0, 0, 0], ["Br", "24e", 0.2499, 0, 0]], "relaxed_in": "r²SCAN+rVV10", "starting_structure": "a measured one from the Crystallography Open Database", "before_relaxation": {"space_group": "Fm-3m", "cell": {"a": 10.873}, "sites": [["Cs", "8c", 0.25, 0.25, 0.25], ["Te", "4a", 0, 0, 0], ["Br", "24e", 0.2486, 0, 0]]}}, "values": {"volume_Å3_per_atom": 35.64, "density_g_per_cm3": 4.52, "formation_energy_eV_per_atom": -1.253, "cohesive_energy_eV_per_atom": 2.69, "band_gap_eV": 2.1, "least_direct_gap_eV": 2.38, "formation_energy_with_spin_orbit_eV_per_atom": -1.246, "band_gap_with_spin_orbit_eV": 2.01, "magnetic_order": "none"}, "measured": ["Measured at an unlisted temperature: a = 10.873 Å (Zeitschrift für Naturforschung B 42, 1273, 1987; COD 7222860). The relaxed volume is 0.2% smaller. In the measured cell, the relaxed fractional coordinates put every atom within 0.02 Å of its measured place."], "notes_on_the_results": {"notes": ["Relaxed Cs₂TeBr₆: space group Fm-3m, 9 atoms in the primitive cell, 35.64 Å³ per atom, 4.52 g/cm³", "Neighbours: Cs has 12 Br at 3.84 Å [CsBr₁₂ cuboctahedron]. Te has 6 Br at 2.72 Å [TeBr₆ octahedron]. Br has 1 Te at 2.72 Å and 4 Cs at 3.84 Å.", "Formation energy: −1.253 eV per atom, from bcc Cs (space group Im-3m), trigonal Te (space group P3_121) and solid Br₂ (space group Cmce).", "Magnetism: no moments survive from a start with parallel spins.", "Band gap (r²SCAN+rVV10): 2.10 eV, indirect, from W to L. The least direct gap is 2.38 eV, at L.", "Band gap in r²SCAN+rVV10, with spin–orbit coupling: 2.01 eV, against 2.10 eV without it. With it the least direct gap is 2.27 eV.", "In r²SCAN+rVV10 the coupling raises the formation energy by 0.007 eV per atom, to −1.246."]}, "run_times": {"this_calculation": ["r²SCAN+rVV10 single point, 2 runs (9 atoms, 3×3×3 k-mesh): 10 s and 57 s (spin-polarised) on 4 vCPUs (Intel Xeon).", "r²SCAN+rVV10 relaxation, 2 runs (9 atoms): 32 s (5×5×5 k-mesh, 2 steps) and 53 s (3×3×3 k-mesh, 6 steps) on 4 vCPUs (Intel Xeon).", "r²SCAN+rVV10 single point with band energies, 2 runs (9 atoms, 3×3×3 k-mesh): 18 s (bands at 13 k-points) and 20 s (bands at 22 k-points) on 4 vCPUs (Intel Xeon).", "r²SCAN+rVV10+SOC single point with band energies (9 atoms, 3×3×3 k-mesh, bands at 9 k-points): 12 s on 16 vCPUs (AMD EPYC).", "Together these used 16 vCPU-minutes."]}}